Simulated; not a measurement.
{"material": "amorphous SiO₂/largely crystalline HfO₂ with an oxide layer of 75% Mg and 25% Ga", "family": "dipole layers between amorphous silica and largely crystalline hafnia", "design": {"dopant": "Ga", "codopant": "Mg", "share": 75}, "added_cations_1e14_per_cm2": {"Ga": 1.81, "Mg": 5.44}, "method": "Learned potentials made this structure. NEP89 quenched the two films, and PET-MAD relaxed them, and then, with every mass set to 25 u, melted the middle of the stack at 5000 K, held it at 3200 K for 4.5 ps, cooled it to 1400 K in 9 ps and then to 100 K, and relaxed it. r²SCAN at 500 eV (PAW, Γ point, dipole correction) then relaxed it for up to 12 steps, towards 0.12 eV/Å. Atoms tagged 0 stayed where the potentials put them, and those tagged 2 moved as one body. The undoped stacks' and crystalline oxides' values were calculated beforehand in the DFT code, with the same PAW files. A threshold shift is the vacuum step of a blank, which is the same stack with a layer of HfO₂, less this stack's.", "check_against_measurements": "This method missed its check: for six elements, differences between mean shifts were 0.32 V off, where 0.25 was allowed and predicting no change gives 0.44. That supports a large change's direction, and not its size. The other quantities are unchecked. No measured shift was compared for Ga.", "limits": "There is no silicon channel, gate metal or fixed charge, and the layer was put at the interface by hand. The potentials have no explicit long-range electrostatics. PET-MAD's energies favour large dipoles more than r²SCAN's do, so it probably exaggerates differences between layers. The slab's free faces can set its gap. The melt's height is fixed by an assumed volume for each oxide, which the added thickness mostly repeats.", "note": "This is one small glass. Its step scatters from glass to glass by 0.6 to 1.2 V, depending on the layer, so only the mean of many is a prediction. A state's shares are as the DFT code divides it among the atoms, and another division would give other shares.", "zero_of_the_shifts": "The blank only adds HfO₂ to HfO₂, which should shift nothing, yet its vacuum step lies 0.26 ± 0.05 V from that of the stack with no layer, for an unknown cause. So the zero of these shifts is unsure by about that much, and those from the blank were mostly more negative than the measured ones. This layer's mean shift is negative from the blank and positive from the stack with no layer, so the calculation doesn't show which way it moves a threshold.", "threshold_shift_of_all_cells_V": {"mean": -0.257, "standard_error": 0.077, "cells": 128, "mean_from_the_stack_with_no_layer": 0.007}, "r2SCAN": {"vacuum_step_hafnia_less_silica_eV": -1.601, "slab_gap_eV": 3.216, "highest_filled_state_shares": {"O": 0.95, "Si": 0.03, "Hf": 0.0, "Mg": 0.02, "Ga": 0.0}, "lowest_empty_state_shares": {"O": 0.44, "Si": 0.0, "Hf": 0.55, "Mg": 0.0, "Ga": 0.01}, "threshold_shift_V": 0.51, "largest_force_left_eV_per_angstrom": 0.091, "dopants": {"Ga": {"effective_coordination_number": 3.97, "oxygen_bond_angstrom": 1.862, "share_of_its_oxygens_on_Si": 0.5, "share_of_its_oxygens_on_Hf": 0.62}, "Mg": {"effective_coordination_number": 3.77, "oxygen_bond_angstrom": 1.989, "share_of_its_oxygens_on_Si": 0.76, "share_of_its_oxygens_on_Hf": 0.38}}, "Si_O_Si_bridges": 40, "oxygens_on_one_Si": 16, "O_O_bonds": 0}, "structure_from_the_learned_potentials": {"cell_angstrom": [10.5, 10.5, 28.0], "elements": "O O O Si O O Si Si O O O O O O Si O O Si Si O O O Si O O Si Si Si Si O O O Si Si O O O O O O O O O Si O Si O O O O O O Si Si Si O Si O Si O Si O O Si O Si Si O O O O O O O Hf Hf O O O Hf O O O Hf O Hf Hf O O O O Hf O Hf O O Hf O Hf O Hf O O Hf O Hf O O O O O O Hf O O O O Hf Hf Hf O O O O O Hf O Hf O O O Hf Hf Hf O O Hf O Hf O O O O O O Mg O O Ga Ga Mg O O Mg Mg O Mg Mg O O O", "tags": "01010100010011000111100111110000001010000111001100110011100000001111001121211112211112222111111121111222212212222111221122211112121121122122112111111111111111111", "positions_angstrom": [[1.491, 1.993, 8.674], [1.948, 4.227, 9.93], [9.067, 2.102, 5.168], [5.3, 8.233, 11.729], [9.126, 8.83, 7.326], [1.399, 2.469, 12.621], [10.117, 4.784, 8.05], [3.852, 3.66, 6.337], [1.049, 8.034, 7.392], [5.07, 8.311, 10.129], [8.272, 7.332, 5.325], [5.706, 0.946, 7.895], [7.728, 2.308, 9.524], [0.203, 10.272, 8.464], [5.2, 6.271, 6.952], [8.322, 10.027, 5.13], [3.523, 3.583, 7.897], [0.757, 0.851, 9.491], [2.094, 1.942, 13.988], [0.917, 8.73, 16.228], [6.857, 8.841, 12.018], [2.605, 4.09, 5.425], [10.39, 8.672, 8.328], [1.302, 10.315, 10.721], [8.102, 5.465, 13.172], [9.091, 2.964, 10.145], [7.393, 10.412, 11.533], [9.442, 4.605, 12.945], [1.323, 4.971, 5.799], [8.034, 4.657, 5.522], [4.728, 7.453, 5.946], [4.507, 6.543, 8.399], [7.152, 0.854, 8.646], [3.943, 8.838, 6.242], [5.903, 10.399, 14.899], [4.949, 4.838, 6.247], [9.678, 4.385, 9.576], [9.481, 3.463, 7.346], [6.614, 1.457, 5.449], [8.233, 0.871, 7.427], [0.058, 4.29, 5.06], [7.212, 10.312, 9.867], [1.829, 6.818, 14.268], [3.907, 7.902, 9.074], [1.112, 4.947, 7.427], [1.286, 8.006, 5.78], [10.157, 1.737, 10.364], [3.634, 2.147, 10.192], [4.82, 10.1, 5.815], [6.773, 6.34, 7.213], [8.915, 3.442, 11.781], [10.455, 8.097, 9.824], [9.26, 3.594, 5.728], [5.319, 1.043, 6.305], [2.723, 3.038, 9.225], [2.552, 7.938, 9.978], [0.672, 6.995, 13.217], [9.29, 6.03, 7.41], [9.034, 8.709, 5.701], [0.013, 8.662, 5.052], [8.076, 6.075, 6.329], [2.578, 8.879, 5.391], [1.52, 6.485, 5.302], [8.101, 0.973, 5.804], [6.447, 1.154, 12.089], [4.707, 5.214, 12.739], [1.28, 8.64, 10.667], [1.059, 8.146, 12.16], [3.565, 8.89, 7.82], [4.25, 2.17, 5.909], [4.295, 9.257, 12.43], [8.88, 10.499, 12.046], [6.728, 5.4, 22.242], [7.564, 3.737, 19.289], [4.016, 5.637, 22.342], [4.59, 9.339, 18.614], [3.481, 5.373, 16.678], [2.268, 3.185, 15.107], [7.206, 3.277, 14.378], [4.132, 1.734, 22.381], [8.04, 0.286, 22.384], [0.89, 6.023, 16.56], [8.776, 9.124, 16.239], [8.147, 9.146, 18.242], [3.16, 5.206, 12.573], [6.797, 7.328, 21.556], [1.234, 3.593, 20.773], [5.094, 7.35, 22.775], [10.314, 3.517, 22.361], [9.557, 0.145, 18.036], [6.964, 7.191, 14.869], [0.194, 4.13, 16.129], [4.015, 0.562, 17.858], [5.411, 1.962, 17.976], [8.205, 1.337, 20.067], [2.098, 3.846, 18.979], [9.39, 9.108, 22.177], [2.248, 6.564, 19.445], [3.452, 5.186, 18.713], [8.844, 0.85, 14.792], [9.087, 2.133, 18.395], [7.856, 8.086, 22.948], [8.143, 6.21, 20.411], [9.006, 5.137, 21.936], [5.523, 1.984, 20.948], [2.554, 7.408, 16.1], [2.546, 2.144, 21.3], [4.726, 5.424, 20.527], [6.32, 0.19, 18.888], [2.162, 5.05, 21.779], [2.811, 0.026, 22.541], [8.315, 9.041, 20.467], [6.218, 3.906, 20.794], [1.104, 0.716, 14.451], [3.185, 9.646, 20.181], [3.663, 7.879, 17.716], [10.089, 6.797, 22.422], [4.005, 8.964, 22.011], [9.846, 7.376, 16.091], [7.066, 1.51, 15.22], [4.463, 3.684, 22.856], [5.324, 0.045, 22.502], [7.851, 3.324, 21.84], [8.998, 5.438, 16.017], [9.735, 4.043, 17.972], [8.311, 5.414, 18.39], [6.333, 8.568, 17.633], [9.217, 1.829, 21.718], [7.43, 1.868, 17.168], [0.038, 0.38, 22.329], [3.9, 8.65, 15.186], [7.037, 5.249, 15.237], [6.66, 0.144, 20.876], [10.254, 0.167, 15.985], [4.879, 3.574, 18.935], [2.709, 7.378, 22.237], [1.519, 0.248, 20.808], [9.062, 7.346, 18.061], [1.126, 6.855, 21.03], [5.631, 8.798, 20.608], [0.201, 1.824, 20.09], [10.392, 5.168, 20.399], [0.668, 8.824, 21.144], [6.726, 5.347, 17.193], [0.2, 5.568, 12.395], [7.903, 7.475, 13.205], [3.589, 1.298, 13.613], [5.096, 2.652, 16.114], [3.939, 3.986, 15.545], [4.253, 10.074, 14.066], [1.776, 4.266, 11.766], [5.405, 6.686, 12.283], [5.045, 5.049, 14.401], [5.891, 8.53, 15.735], [10.498, 0.96, 12.434], [9.791, 7.488, 13.968], [4.548, 1.992, 11.793], [7.056, 3.073, 12.441], [10.06, 3.868, 14.233], [10.466, 2.098, 16.701], [5.389, 3.887, 12.073]]}, "structure_after_r2SCAN": {"cell_angstrom": [10.5, 10.5, 28.0], "elements": "O O O Si O O Si Si O O O O O O Si O O Si Si O O O Si O O Si Si Si Si O O O Si Si O O O O O O O O O Si O Si O O O O O O Si Si Si O Si O Si O Si O O Si O Si Si O O O O O O O Hf Hf O O O Hf O O O Hf O Hf Hf O O O O Hf O Hf O O Hf O Hf O Hf O O Hf O Hf O O O O O O Hf O O O O Hf Hf Hf O O O O O Hf O Hf O O O Hf Hf Hf O O Hf O Hf O O O O O O Mg O O Ga Ga Mg O O Mg Mg O Mg Mg O O O", "tags": "01010100010011000111100111110000001010000111001100110011100000001111001121211112211112222111111121111222212212222111221122211112121121122122112111111111111111111", "positions_angstrom": [[1.491, 1.993, 8.674], [1.943, 4.223, 9.896], [9.067, 2.102, 5.168], [5.171, 8.216, 11.707], [9.126, 8.83, 7.326], [1.23, 2.427, 12.524], [10.117, 4.784, 8.05], [3.852, 3.66, 6.337], [1.049, 8.034, 7.392], [5.016, 8.358, 10.106], [8.272, 7.332, 5.325], [5.706, 0.946, 7.895], [7.683, 2.311, 9.501], [0.236, 10.263, 8.435], [5.2, 6.271, 6.952], [8.322, 10.027, 5.13], [3.523, 3.583, 7.897], [0.754, 0.844, 9.476], [1.885, 1.897, 13.91], [0.64, 8.692, 16.134], [6.714, 8.836, 12.006], [2.605, 4.09, 5.425], [10.39, 8.672, 8.328], [1.26, 10.3, 10.723], [7.974, 5.446, 13.029], [9.059, 2.946, 10.11], [7.3, 10.377, 11.522], [9.323, 4.583, 12.888], [1.323, 4.971, 5.799], [8.034, 4.657, 5.522], [4.728, 7.453, 5.946], [4.507, 6.543, 8.399], [7.152, 0.854, 8.646], [3.943, 8.838, 6.242], [5.683, 10.351, 14.768], [4.949, 4.838, 6.247], [9.669, 4.369, 9.573], [9.481, 3.463, 7.346], [6.614, 1.457, 5.449], [8.233, 0.871, 7.427], [0.058, 4.29, 5.06], [7.178, 10.301, 9.854], [1.714, 6.733, 14.204], [3.877, 7.896, 9.061], [1.112, 4.947, 7.427], [1.286, 8.006, 5.78], [10.092, 1.691, 10.305], [3.611, 2.1, 10.154], [4.82, 10.1, 5.815], [6.773, 6.34, 7.213], [8.846, 3.402, 11.733], [10.421, 8.094, 9.818], [9.26, 3.594, 5.728], [5.319, 1.043, 6.305], [2.72, 3.027, 9.21], [2.515, 7.914, 9.959], [0.563, 6.942, 13.156], [9.29, 6.03, 7.41], [9.034, 8.709, 5.701], [0.013, 8.662, 5.052], [8.076, 6.075, 6.329], [2.578, 8.879, 5.391], [1.52, 6.485, 5.302], [8.101, 0.973, 5.804], [6.374, 1.138, 12.076], [4.547, 5.191, 12.636], [1.251, 8.623, 10.662], [1.004, 8.112, 12.141], [3.565, 8.89, 7.82], [4.25, 2.17, 5.909], [4.115, 9.164, 12.429], [8.794, 10.392, 12.021], [6.179, 5.427, 22.029], [7.018, 3.768, 19.103], [3.467, 5.664, 22.128], [4.119, 9.356, 18.379], [3.143, 5.341, 16.492], [2.045, 3.124, 15.016], [7.038, 3.282, 14.258], [3.583, 1.762, 22.168], [7.491, 0.313, 22.17], [0.606, 6.011, 16.486], [8.495, 9.086, 16.102], [7.822, 9.082, 18.076], [2.997, 5.153, 12.509], [6.248, 7.355, 21.342], [0.684, 3.62, 20.559], [4.545, 7.377, 22.561], [9.764, 3.544, 22.148], [9.265, 0.072, 17.938], [6.855, 7.191, 14.739], [-0.048, 4.087, 16.126], [3.533, 0.53, 17.487], [4.92, 1.955, 17.733], [7.695, 1.329, 19.843], [1.537, 3.915, 18.742], [8.841, 9.135, 21.964], [1.618, 6.58, 19.214], [2.942, 5.258, 18.524], [8.582, 0.83, 14.732], [8.693, 2.037, 18.206], [7.307, 8.113, 22.735], [7.594, 6.237, 20.197], [8.457, 5.164, 21.722], [4.974, 2.011, 20.735], [2.275, 7.376, 16.034], [1.997, 2.171, 21.086], [4.177, 5.451, 20.314], [5.696, 0.274, 18.727], [1.612, 5.077, 21.565], [2.261, 0.053, 22.328], [7.766, 9.068, 20.253], [5.669, 3.933, 20.58], [0.872, 0.672, 14.337], [2.661, 9.713, 19.935], [3.369, 7.641, 17.735], [9.54, 6.824, 22.208], [3.456, 8.991, 21.798], [9.553, 7.328, 16.0], [6.79, 1.494, 15.054], [3.914, 3.712, 22.643], [4.775, 0.072, 22.288], [7.302, 3.351, 21.627], [8.757, 5.399, 15.917], [9.298, 3.943, 17.831], [7.938, 5.365, 18.277], [5.974, 8.625, 17.51], [8.668, 1.856, 21.505], [7.033, 1.754, 17.024], [-0.511, 0.407, 22.115], [3.662, 8.672, 15.242], [6.838, 5.234, 15.088], [6.111, 0.171, 20.662], [10.007, 0.124, 15.88], [4.331, 3.569, 18.679], [2.16, 7.405, 22.024], [0.97, 0.275, 20.595], [8.727, 7.313, 17.947], [0.576, 6.882, 20.816], [5.081, 8.826, 20.395], [-0.325, 1.855, 19.903], [9.801, 5.176, 20.16], [0.118, 8.851, 20.931], [6.419, 5.373, 16.996], [0.084, 5.531, 12.326], [7.817, 7.466, 13.09], [3.373, 1.239, 13.531], [4.828, 2.64, 15.852], [3.685, 4.013, 15.358], [4.0, 10.03, 14.037], [1.621, 4.215, 11.707], [5.254, 6.646, 12.173], [4.859, 5.075, 14.294], [5.721, 8.501, 15.591], [10.394, 0.879, 12.359], [9.673, 7.437, 13.878], [4.436, 1.949, 11.794], [6.946, 3.101, 12.317], [9.909, 3.863, 14.192], [10.213, 2.027, 16.624], [5.244, 3.863, 11.997]]}, "run_times": ["melt and quench of 2 cells with the learned potential PET-MAD, 64 runs (161 atoms): 2,047 to 5,762 s each on 4 vCPUs (AMD EPYC, Intel Xeon).", "r²SCAN relaxation, 128 runs (161 atoms): 95 to 1,109 s each on 16 vCPUs (AMD EPYC, Intel Xeon).", "HSE06 single point, 4 runs (161 atoms): 437 to 727 s each on 16 vCPUs (AMD EPYC, Intel Xeon)."]}